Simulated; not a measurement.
{"formula": "Gd2Ni2O5", "space_group": "P4/mmm", "property": "surface energy and band edges", "of": {"face": "(1 0 2)", "termination": "half a plane of O, with O at 0.18 Å and NiO at 1.13 Å beneath it as cut"}, "method": {"name": "r²SCAN+U (U = 2.4 eV on Ni) on a slab", "program": "dft"}, "notes": ["The cut leaves half of one plane on each side, and a face that ends in a whole plane can have very different values.", "The cut breaks 24.8 Gd–O (2.44 to 2.77 Å) and 7.4 Ni–O (1.90 to 1.94 Å) bonds per nm², for the two new faces together.", "With a U, the d or f electrons at a face may have several states, and no other was sought.", "The remaining notes are on the crystal's structure and ground state.", "In our tests on oxides, the gap in r²SCAN with a U missed measured ones by 0.5 eV on average, and was about as often too wide as too narrow.", "r²SCAN+U can choose the wrong magnetic order, or give one to a crystal that really has none."], "caution": "Some of these results are doubtful; see the notes after them.", "values": {"surface_energy_J_per_m2": null, "ionisation_energy_eV": null, "electron_affinity_eV": null}, "structure": {"cell": {"a": 3.879, "c": 6.903}, "sites": [["Gd", "1a", 0, 0, 0], ["Gd", "1b", 0, 0, 0.5], ["Ni", "2h", 0.5, 0.5, 0.2757], ["O", "1c", 0.5, 0.5, 0], ["O", "4i", 0, 0.5, 0.2858]], "relaxed_in": "r²SCAN+U (U = 2.4 eV on Ni)", "starting_structure": "a calculated one from the Open Quantum Materials Database", "slab": {"atoms": 108, "thickness_A": 15.5, "surface_cell": {"a": 7.76, "b": 10.39, "gamma": 90.0}}}, "ground_state": {"method": "r²SCAN+U", "program": "dft", "energy_above_hull_meV_per_atom": 276, "magnetic_order": "antiferromagnetic"}, "notes_on_the_results": {"notes": ["More than 3.5 Å below the face, neighbouring atoms move 0.7 Å against each other as the slab relaxes, so it may no longer be a piece of this crystal. So its figures are unreliable, and none is given as a value.", "The slab is bare and stoichiometric. A learned potential (PET-OMat, with Tb for Gd) chose its cut and starting positions, from which r²SCAN+U relaxed it, with its middle held."], "on_the_method": {"known_error": "None applies, since it gives no value."}}, "run_times": {"this_property": ["The learned potential PET-OMat, first guess at the structure, which DFT may not use (18 atoms): 8 s on 4 vCPUs (AMD EPYC).", "The learned potential PET-OMat, screening and relaxations of candidate slabs, 5 runs: from 9 s (at most 96 atoms) to 5.4 min (at most 176 atoms, 5 faces) on 16 vCPUs, summing to 14 min.", "r²SCAN+U relaxation in a fixed cell (72 atoms, 6 k-points, spin-polarised, cell with vacuum, 7 steps): 4.0 min on 16 vCPUs (Intel Xeon 6975P-C).", "r²SCAN+U single point (72 atoms, 6 k-points, spin-polarised, cell with vacuum): 6 s on one H100 GPU.", "r²SCAN+U single point, 3 runs (18 atoms, spin-polarised): from 43 s (60 k-points) to 2.3 min (78 k-points) on 4 vCPUs (Intel Xeon), summing to 4.1 min.", "r²SCAN+U relaxation in a fixed cell, 3 runs (6 k-points, spin-polarised, cell with vacuum): from 3.9 min (108 atoms, 9 steps) to 12 min (108 atoms, 7 steps) on 16 vCPUs, summing to 23 min.", "r²SCAN+U single point, 2 runs (spin-polarised): 8 s (108 atoms, 6 k-points, cell with vacuum) and 14 s (18 atoms, 924 k-points) on one H100 GPU.", "r²SCAN+U single point, 3 runs (spin-polarised, cell with vacuum): from 1.9 min (90 atoms, 8 k-points) to 21 min (162 atoms, 9 k-points) on 16 vCPUs, summing to 26 min.", "r²SCAN+U single point (18 atoms, 117 k-points, spin-polarised): 3.8 min on 4 vCPUs (Intel Xeon Platinum 8488C).", "r²SCAN+U single point (162 atoms, 28 k-points, spin-polarised, cell with vacuum): 33 min on 32 vCPUs (AMD EPYC).", "r²SCAN+U single point with band energies (108 atoms, 6 k-points, bands at 14 k-points, spin-polarised, cell with vacuum): 6.6 min on 16 vCPUs (Intel Xeon).", "r²SCAN+U single point with band energies (18 atoms, 32 k-points, bands at 1 k-point, spin-polarised): 19 s on 4 vCPUs (AMD EPYC).", "HSE06 single point with band energies (18 atoms, 32 k-points, bands at 1 k-point, spin-polarised): 77 s on 16 vCPUs (Intel Xeon).", "Together these used 38 vCPU-hours and 28 s of an H100.", "These runs were for 4 cuts of its faces together."]}}